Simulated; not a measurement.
{"formula": "AgCu2AlSe4", "space_group": "I-42m", "property": "band gap", "method": {"name": "HSE06, without phonons or spin–orbit coupling", "program": "dft", "known_error": "In our tests HSE06 closed several narrow gaps, of up to 0.3 eV, and an optical one of 0.75 eV. A zero can also be false where the real crystal has a lower symmetry."}, "notes": ["The calculation keeps the crystal's symmetry, so it could miss a gap that needs orbitals or charges to order, or atoms to pair."], "structure": {"cell": {"a": 5.727, "c": 10.889}, "sites": [["Ag", "2a", 0, 0, 0], ["Cu", "4d", 0, 0.5, 0.25], ["Al", "2b", 0, 0, 0.5], ["Se", "8i", 0.2354, 0.2354, 0.3664]], "relaxed_in": "r²SCAN", "starting_structure": "a calculated one from the Alexandria database"}, "values": {"band_gap_eV": 0.0}, "ground_state": {"method": "r²SCAN", "program": "dft", "energy_above_hull_meV_per_atom": 47, "band_gap_eV": 0.0, "magnetic_order": "none"}, "run_times": {"this_property": ["HSE06 single point with band energies (8 atoms, 75 k-points, bands at 7 k-points): 25 s on 16 vCPUs (AMD EPYC).", "HSE06 single point (8 atoms, 75 k-points): 17 s on 16 vCPUs (AMD EPYC).", "Together these used 11 vCPU-minutes."]}}